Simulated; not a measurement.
{"formula": "Ba2FeMoO6", "space_group": "Immm", "property": "relaxed structure and formation energy", "method": {"name": "r²SCAN+U (U = 2.5 eV on Fe and 2.7 eV on Mo)", "program": "dft", "known_error": "On oxides and halides with a U in our tests, it missed measured formation enthalpies by 0.03 eV per atom and volumes by 1% on average."}, "notes": ["A learned potential took the relaxation's first steps, and DFT finished it. No distortion of lower symmetry was looked for, except any that an order of spins or orbitals brings, so the crystal may be unstable against one.", "The hull is built from a list of measured and predicted phases of these elements, in the same method. Most of those were relaxed by a learned potential and then loosely by DFT, which in a few left the potential's cell as it was.", "The energies of the metals with a U, and of O₂, F₂ and Cl₂, each have a shift that is fitted to measured formation enthalpies.", "A label such as O1 counts that element's sites, in the structure's order.", "The formation energy is relative to bcc Ba, Fe's fitted energy, Mo's fitted energy and O₂'s fitted energy.", "Its gap is called direct or indirect in the zone of the magnetic cell, which is twice as large as the crystal's primitive cell and folds its bands.", "In our tests on oxides, the gap in r²SCAN with a U missed measured ones by 0.5 eV on average, and was about as often too wide as too narrow.", "r²SCAN+U can choose the wrong magnetic order, or give one to a crystal that really has none.", "With a U, an order of the d orbitals can distort a crystal far more than it really does."], "caution": "Some of these results are doubtful; see the notes after them.", "structure": {"cell": {"a": 5.689, "b": 5.765, "c": 8.213}, "sites": [["Ba", "4i", 0, 0, 0.2482], ["Fe", "2b", 0, 0.5, 0.5], ["Mo", "2d", 0.5, 0, 0.5], ["O", "4j", 0.5, 0, 0.2654], ["O", "8n", 0.2394, 0.2631, 0]], "relaxed_in": "r²SCAN+U (U = 2.5 eV on Fe and 2.7 eV on Mo)", "before_relaxation": {"source": "a measured one from the Crystallography Open Database", "space_group": "Fm-3m", "cell": {"a": 8.069}, "sites": [["Ba", "8c", 0.25, 0.25, 0.25], ["Fe", "4a", 0, 0, 0], ["Mo", "4b", 0.5, 0.5, 0.5], ["O", "24e", 0.2568, 0, 0]]}}, "values": {"formation_energy_eV_per_atom": -2.548, "energy_above_hull_meV_per_atom": 0, "band_gap_eV": 0.8, "gap_is_direct": true, "least_direct_gap_eV": 0.8, "density_g_per_cm3": 6.44, "volume_Å3_per_atom": 13.47, "magnetic_order": "antiferromagnetic", "kind_of_order_is_decided_in_this_method": true, "net_moment_μB_per_formula_unit": 0.0, "dimensions_of_bonding": 3, "is_polar": false, "nearest_neighbours_Å": {"Mo–O": 1.93, "Fe–O": 2.12, "Ba–O": 2.85}, "neighbours": {"Ba": "12 O (2 at 2.85, 6 at 2.88 and 4 at 2.89 Å) [BaO₁₂ cuboctahedron]", "Fe": "6 O (4 at 2.12 and 2 at 2.18 Å) [FeO₆ octahedron]", "Mo": "6 O at 1.93 Å [MoO₆ octahedron]", "O1": "1 Mo at 1.93 Å, 1 Fe at 2.18 Å (Mo–O–Fe 180°) and 4 Ba (2 at 2.85 and 2 at 2.88 Å)", "O2": "1 Mo at 1.93 Å, 1 Fe at 2.12 Å (Mo–O–Fe 179°) and 4 Ba (2 at 2.88 and 2 at 2.89 Å)"}, "shortest_distances_of_other_pairs_Å": {"Ba–Fe": 3.5, "Ba–Mo": 3.52}, "lowest_mixture_of_other_formulas": [{"formula": "Ba3Fe2MoO9", "space_group": "P-3m1", "share_of_atoms": 0.75, "formation_energy_eV_per_atom": -2.51, "structure_is_from": "Alexandria"}, {"formula": "BaMoO3", "space_group": "P4/mmm", "share_of_atoms": 0.25, "formation_energy_eV_per_atom": -2.641, "structure_is_by_analogy": true}], "energy_above_that_mixture_meV_per_atom": -5}, "measured": ["Measured at an unlisted temperature, in space group Fm-3m: a = 8.069 Å (Journal of Alloys and Compounds 363, 24, 2004; COD 1533033). The relaxed volume is 2.5% larger. The relaxed crystal is less symmetric than the measured one: its cell's shape differs by strains of up to 1.1%, and its atoms are displaced by up to 0.07 Å.", "The measured net moment is 3.9 ± 0.1 μB per formula unit, with Fe on 1.5% of the Mo sites, at 5 K, by SQUID magnetometry, on a polycrystal (Yasukawa et al., arXiv:cond-mat/0305679, 2003).", "The measured ordered moment of its Fe atoms is 4.1 ± 0.1 μB, at 10 K, by neutron diffraction, on a powder (from a paper on the web site osti.gov).", "The measured ordered moment of its Mo atoms is about 0.58 μB, antiparallel to the iron moments, at 10 K, by neutron diffraction, on a powder (from a paper on the web site osti.gov).", "The measured Curie temperature of its Fe atoms is 308 K, by SQUID magnetometry, on a polycrystal (Wojcik et al., arXiv:cond-mat/0406161, 2004).", "The measured hyperfine field of its Fe atoms is 45.8 T, at 4.2 K, by nuclear magnetic resonance, on a polycrystal (Wojcik et al., arXiv:cond-mat/0406161, 2004).", "A measured moment includes the orbital part, which a calculation without spin–orbit coupling leaves out.", "An ordered moment that is measured by neutrons includes the orbital part, and in an antiferromagnet is lowered by zero-point fluctuations of the spins, while a calculated one is the spin within a sphere.", "Measured on Ba2FeMoO6 (Fm-3m): saturation moment per atom 0.37 μB (polycrystal, 8 K, SQUID magnetometry).", "Measured on Ba2FeMoO6 (Fm-3m): saturation moment per atom 0.39 μB (powder, 5 K, SQUID magnetometry at 5 T).", "Measured on Ba2FeMoO6 (Fm-3m): volume 13.13 Å³/atom (diffraction)."], "notes_on_the_results": {"notes": ["In a separate calculation of its elastic constants at 0 K, a strain lowered the structure's energy, so it came out mechanically unstable. These values are for it undistorted.", "The crystal's structure is within 0.1 Å of space group Fm-3m.", "The crystal's relaxation began in space group Fm-3m with 10 atoms in the primitive cell, and didn't keep that symmetry.", "Another structure of this formula, one from the Materials Project in space group Fm-3m too but with its atoms arranged differently, lies 6 meV per atom above the crystal.", "Occupations of the d shells' natural orbitals, out of 1 for each spin, with U = 2.5 eV on Fe and 2.7 eV on Mo: Fe, majority 1.00 × 2, 0.99 × 3 and minority 0.92, 0.12, 0.10, 0.04 × 2; Mo, 0.41 × 2, 0.40, 0.39, 0.37 in both spins.", "The electrons with a U may settle in several states, and this is the lowest that a search found in this cell. The orbitals with a U have less symmetry than the starting structure, and the atoms were free to follow."]}, "run_times": {"relaxation_and_ground_state": ["r²SCAN+U single point, 16 runs: from 9 s (10 atoms, 5×5×5 k-mesh, spin-polarised, light settings) to 84 s (10 atoms, 4×4×4 k-mesh, spin-polarised) on 4 vCPUs, summing to 8.4 min.", "r²SCAN+U single point, 3 runs (20 atoms, 64 k-points, spin-polarised, light settings): 14 to 24 s each on 16 vCPUs, summing to 52 s.", "r²SCAN+U search for the lowest filling of the orbitals, 3 runs (spin-polarised, light settings): from 20 s (20 atoms, 15 k-points) to 61 s (10 atoms, 16 k-points) on 4 vCPUs (Intel Xeon), summing to 2.3 min.", "r²SCAN+U relaxation (10 atoms, 5×5×5 k-mesh, spin-polarised, 8 steps): 2.2 min on 4 vCPUs (Intel Xeon).", "r²SCAN+U relaxation, 5 runs (spin-polarised): from 31 s (10 atoms, 300 k-points, 2 steps) to 3.2 min (10 atoms, 5×5×5 k-mesh, 17 steps) on 16 vCPUs, summing to 5.8 min.", "r²SCAN+U single point with band energies, 3 runs (20 atoms, 160 k-points, spin-polarised): from 53 s (bands at 10 k-points) to 89 s (bands at 154 k-points) on 16 vCPUs (AMD EPYC), summing to 3.3 min.", "Together these used 3.5 vCPU-hours."]}}